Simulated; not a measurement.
{"formula": "MnGa4", "space_group": "Im-3m", "property": "relaxed structure and ground state", "method": {"name": "rev-vdW-DF2", "program": "VASP 6.6.1", "in_general": "The crystal is relaxed with density functional theory in VASP, a plane-wave PAW code, using rev-vdW-DF2, a nonlocal van der Waals functional, with spin. DFT starts from a learned potential's guess (PET-MAD or PET-OMat) where that lies near the starting structure, and from the starting structure too where the guess goes far. A few collinear magnetic orders are tried wherever a moment survives, and the relaxation keeps the starting symmetry unless such an order lowers it. All this is at 0 K, for perfectly ordered crystals, without zero-point energy, spin–orbit coupling or a Hubbard U. VASP gives the energies, forces and stresses, and our own optimiser moves the atoms and the cell, with the stress corrected for the finite cutoff.", "caveats": ["This functional's exchange is a GGA's, which makes a magnetic insulator's gap far too narrow, or closes it. In our test rev-vdW-DF2 gave NiCl₂ 1.0 eV, where HSE06 gave 4.2."]}, "notes": ["This functional's exchange is a GGA's, which makes a magnetic insulator's gap far too narrow, or closes it. In our test rev-vdW-DF2 gave NiCl₂ 1.0 eV, where HSE06 gave 4.2."], "structure": {"cell": {"a": 5.578}, "sites": [["Mn", "2a", 0, 0, 0], ["Ga", "8c", 0.25, 0.25, 0.25]], "relaxed_in": "rev-vdW-DF2", "starting_structure": "a calculated one from the Materials Project", "before_relaxation": {"space_group": "Im-3m", "cell": {"a": 5.544}, "sites": [["Mn", "2a", 0, 0, 0], ["Ga", "8c", 0.25, 0.25, 0.25]]}}, "values": {"volume_Å3_per_atom": 17.35, "density_g_per_cm3": 6.39, "formation_energy_eV_per_atom": -0.181, "band_gap_eV": 0.0, "magnetic_order": "antiferromagnetic", "net_spin_moment_μB_per_formula_unit": 0.0, "largest_atomic_spin_moment_μB": 1.15}, "notes_on_the_results": {"notes": ["Relaxed MnGa₄: space group Im-3m, 5 atoms in the primitive cell, 17.35 Å³ per atom, 6.39 g/cm³", "Neighbours: Mn has 8 Ga at 2.42 Å [cube]. Ga has 2 Mn at 2.42 Å (180° apart) and 6 Ga at 2.79 Å.", "Formation energy: −0.181 eV per atom, from antiferromagnetic γ-Mn (space group I4/mmm, not its usual form) and α-Ga (space group Cmce).", "Magnetism: antiferromagnetic, with no net moment. Spins are opposed in all of the Mn–Mn pairs at 4.83 Å and in none at 5.58 Å. The spins form alternating (100) layers, 2.8 Å apart. The moments within atomic spheres, whose radii are about 0.4 of each atom's shortest bond and so grow with it, are Mn ±1.15 μB.", "This is the lowest state found from eight collinear starts. On the structure relaxed from parallel spins, rougher runs with fewer k-points give the states these energies in meV per Mn, by the share of Mn–Mn pairs that are opposed: this order (all at 4.82 Å), −44; parallel (0.6 μB on Mn), 0; half at 4.82 Å (0.3 μB on Mn), +21; no moments, +32. With each relaxed and with the full k-points, this state lies 44 meV per Mn below parallel spins.", "Band gap (rev-vdW-DF2): none, so it is a metal. The density of states at the Fermi level, averaged over about 0.1 eV, is 0.30 per eV per atom."]}, "run_times": {"this_calculation": ["VASP, rev-vdW-DF2 single point, 13 runs: from 24 s (5 atoms, 7×7×7 k-mesh, light settings) to 2.7 min (10 atoms, 128 k-points, spin-polarised, light settings) on 16 vCPUs, summing to 15 min.", "VASP, rev-vdW-DF2 single point (20 atoms, 4×4×4 k-mesh, spin-polarised, light settings): 2.3 min on 32 vCPUs (AMD EPYC).", "The learned potential PET-OMat, finite-difference Hessian to precondition DFT's relaxation, 3 runs: from 9 s (5 atoms) to 13 s (10 atoms) on 4 vCPUs (Intel Xeon), summing to 31 s.", "VASP, rev-vdW-DF2 relaxation, 3 runs (spin-polarised): from 1.7 min (5 atoms, 6×6×6 k-mesh, 3 steps) to 5.0 min (10 atoms, 5×5×5 k-mesh, 5 steps) on 16 vCPUs, summing to 8.7 min.", "VASP, rev-vdW-DF2 single point with band energies (10 atoms, 256 k-points, bands at 48 k-points, spin-polarised): 2.2 min on 16 vCPUs (Intel Xeon).", "Together these used 8.3 vCPU-hours."]}}